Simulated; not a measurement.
{"formula": "LaWN3", "space_group": "Pmc2_1", "property": "band gap", "method": {"name": "HSE06, without phonons or spin–orbit coupling, but for the values that name the coupling", "program": "dft", "known_error": "In our tests on 150 semiconductors to which it gave 1 to 4 eV, HSE06 missed the measured gap by 0.3 eV on average, and was up to about 1 eV too narrow in ionic ones."}, "notes": ["HSE06's band edges were sought on its k-mesh, at points where the ground state's bands lie at or near their edges, and where its own levels pointed to a narrower gap. So a place that symmetry doesn't fix is usually taken from those bands, and is only rough.", "The change that spin–orbit coupling makes to the gap is from HSE06 made self-consistent with it.", "Coordinates of k are in the reciprocal axes of the conventional cell."], "caution": "The crystal's structure or ground state is in some doubt; see the notes after the results.", "values": {"band_gap_eV": 1.14, "gap_type": "indirect", "valence_top_at": "zone-boundary point k = (0.5, 0, 0)", "conduction_bottom_at": "Γ", "least_direct_gap_eV": 1.94, "least_direct_gap_at": "near k = (0, 0.09, 0)", "band_gap_with_spin_orbit_eV": 1.15, "least_direct_gap_with_spin_orbit_eV": 1.92}, "measured": ["Measured on LaWN3 (R3c): band gap 1.2 eV (powder).", "Measured on LaWN3 (R3c): smallest direct gap 2.2 eV (powder)."], "structure": {"cell": {"a": 3.955, "b": 5.683, "c": 5.81}, "sites": [["La", "2a", 0, 0.2394, 0], ["W", "2b", 0.5, 0.2581, 0.4957], ["N", "2a", 0, 0.252, 0.4343], ["N", "2b", 0.5, 0.0357, 0.728], ["N", "2b", 0.5, 0.4647, 0.1617]], "relaxed_in": "r²SCAN", "starting_structure": "a calculated one from the Alexandria database"}, "ground_state": {"method": "r²SCAN", "program": "dft", "energy_above_hull_meV_per_atom": 12, "band_gap_eV": 0.65, "band_gap_with_spin_orbit_eV": 0.65, "magnetic_order": "none"}, "notes_on_the_results": {"notes": ["The remaining notes are on the crystal's structure and ground state.", "The crystal lies 12 meV per atom above another structure of this formula, one from the Materials Project in space group R3c."]}, "run_times": {"this_property": ["HSE06 single point with band energies, 2 runs (10 atoms): 11 s (45 k-points, bands at 2 k-points) and 24 s (175 k-points, bands at 5 k-points) on 16 vCPUs (AMD EPYC).", "HSE06 single point (10 atoms, 175 k-points): 25 s on 16 vCPUs (Intel Xeon).", "HSE06+SOC single point with band energies (10 atoms, 45 k-points, bands at 2 k-points): 1.7 min on 16 vCPUs (Intel Xeon).", "Together these used 43 vCPU-minutes."]}}